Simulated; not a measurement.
{"formula": "NaLiS", "space_group": "Pnma", "property": "relaxed structure and formation energy", "method": {"name": "r²SCAN", "program": "dft", "known_error": "On compounds other than oxides and halides in our tests, it missed measured formation enthalpies by 0.06 eV per atom and volumes by 1.6% on average. Its competing phases and elements may have used any of our builds. Put on one zero, their energies agreed within 0.13 meV per atom in nine of ten, but about one magnetic run in fifty ended in another state."}, "notes": ["A learned potential took the relaxation's first steps, and DFT finished it. No distortion of lower symmetry was looked for, except any that an order of spins or orbitals brings, so the crystal may be unstable against one.", "The hull is built from a list of measured and predicted phases of these elements, in the same method. Most of those were relaxed by a learned potential and then loosely by DFT, which in a few left the potential's cell as it was.", "The formation energy is relative to bcc Na, bcc Li and orthorhombic S₈.", "The gap in r²SCAN is typically 20 to 30% too narrow, by our tests."], "values": {"formation_energy_eV_per_atom": -1.4, "energy_above_hull_meV_per_atom": 0, "cohesive_energy_eV_per_atom": 3.27, "band_gap_eV": 4.03, "gap_is_direct": true, "least_direct_gap_eV": 4.03, "density_g_per_cm3": 2.02, "volume_Å3_per_atom": 17.01, "magnetic_order": "none", "dimensions_of_bonding": 3, "is_polar": false, "nearest_neighbours_Å": {"Li–S": 2.47, "Na–S": 2.8}, "neighbours": {"Na": "5 S (1 at 2.80, 2 at 2.91 and 2 at 2.92 Å) and 3 Li (2 at 2.92 and 1 at 2.99 Å) [1 more S at 3.50 Å]", "Li": "4 S (2 at 2.47, 1 at 2.50 and 1 at 2.55 Å) [LiS₄ tetrahedron, angles 105 to 115°]", "S": "4 Li (2 at 2.47, 1 at 2.50 and 1 at 2.55 Å) and 5 Na (1 at 2.80, 2 at 2.91 and 2 at 2.92 Å)"}, "shortest_distances_of_other_pairs_Å": {"Li–Li": 3.01, "Na–Na": 3.38}, "lowest_mixture_of_other_formulas": [{"formula": "Li2S", "space_group": "Fm-3m", "share_of_atoms": 0.5, "formation_energy_eV_per_atom": -1.511, "structure_is_from": "the Materials Project"}, {"formula": "Na2S", "space_group": "Fm-3m", "share_of_atoms": 0.5, "formation_energy_eV_per_atom": -1.274, "structure_is_from": "the Materials Project"}], "energy_above_that_mixture_meV_per_atom": -7}, "structure": {"cell": {"a": 6.839, "b": 4.054, "c": 7.361}, "sites": [["Na", "4c", 0.014, 0.25, 0.1831], ["Li", "4c", 0.143, 0.25, 0.5719], ["S", "4c", 0.2799, 0.25, 0.8937]], "relaxed_in": "r²SCAN", "before_relaxation": {"source": "a calculated one from the Open Quantum Materials Database", "space_group": "Pnma", "cell": {"a": 6.843, "b": 4.062, "c": 7.357}, "sites": [["Na", "4c", 0.0143, 0.25, 0.1832], ["Li", "4c", 0.1435, 0.25, 0.5725], ["S", "4c", 0.28, 0.25, 0.8938]]}}, "notes_on_the_results": {"notes": ["Through its 5 S, Na shares edges with 6 Na and 6 Li, and corners with 8 Na (Na–S–Na 136°) and 8 Li. Through its 4 S, Li shares edges with 6 Na and 2 Li, and corners with 8 Na and 8 Li (Li–S–Li 110 to 125°).", "Another structure of this formula, one from the Materials Project in space group P4/nmm, lies 3 meV per atom below the crystal, which counts as a tie, and its volume is about 3% larger.", "The relaxed crystal is itself among the listed phases, one built by analogy with a form of NaLiSe.", "No moments survive from a start with parallel spins.", "The band gap is direct, at Γ."]}, "run_times": {"relaxation_and_ground_state": ["The learned potential PET-MAD, first guess at the structure, which DFT may not use (12 atoms): 11 s on 4 vCPUs (AMD EPYC).", "r²SCAN single point, 2 runs (12 atoms): 9 s (54 k-points, spin-polarised) and 12 s (180 k-points) on 4 vCPUs (Intel Xeon).", "r²SCAN relaxation (12 atoms, 54 k-points, 4 steps): 7 s on 4 vCPUs (Intel Xeon).", "r²SCAN single point with band energies, 2 runs (12 atoms, 54 k-points): 8 s (bands at 4 k-points) and 15 s (bands at 78 k-points) on 4 vCPUs (Intel Xeon).", "Together these used 4.1 vCPU-minutes."]}}